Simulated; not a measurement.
{"formula": "Mg2SiSe4", "space_group": "I-42m", "property": "Raman spectrum", "method": {"name": "harmonic modes at Γ, from force constants by displacements in r²SCAN+rVV10, and Born charges and Raman tensors by perturbation theory in r²SCAN, with Placzek's formula for a powder's areas at 532 nm and 300 K, off resonance", "program": "The DFT code, with our own scripts for the modes, their symmetries and their areas", "known_error": "In our tests on 40 insulators, half of 110 measured Raman lines were met within 1.4%, and nine in ten within 7%; the line of largest area was the one that is measured strongest in 8 of 10 crystals (whose spectra we took from memory), and no efficiency was set against a measured one."}, "notes": ["Strongest means of largest area. Widths aren't calculated, and a narrow line may stand taller.", "Only a few kinds of bond are examined in naming a mode's motion, so it may also stretch others.", "Stability away from Γ wasn't calculated.", "The remaining notes are on the crystal's structure and ground state.", "The gap in r²SCAN+rVV10 is typically 20 to 30% too narrow, by our tests."], "caution": "The crystal's structure or ground state is in some doubt; see the notes after the results.", "values": {"lines_allowed_by_symmetry": 12, "strongest_line_cm-1": 113, "strongest_line_percent_of_area": 46, "strongest_line_efficiency_1e-9_per_cm_per_sr": 530, "total_efficiency_1e-9_per_cm_per_sr": 1200, "lines": [{"frequency_cm-1": 64, "symmetry": "E", "area_percent_of_strongest": 23, "kinetic_energy_and_motion": "Se 91%; turns SiSe₄ groups"}, {"frequency_cm-1": 112, "symmetry": "B1", "area_percent_of_strongest": 7, "kinetic_energy_and_motion": "Se 59%, Mg 41%; bends SiSe₄ groups"}, {"frequency_cm-1": 113, "symmetry": "A1", "area_percent_of_strongest": 100, "kinetic_energy_and_motion": "Se 100%; bends SiSe₄ groups"}, {"frequency_cm-1": 137, "symmetry": "E", "area_percent_of_strongest": 11, "kinetic_energy_and_motion": "Se 73%, Mg 18%; bends SiSe₄ groups"}, {"frequency_cm-1": 140, "symmetry": "B2", "area_percent_of_strongest": 14, "kinetic_energy_and_motion": "Se 87%; bends SiSe₄ groups"}, {"frequency_cm-1": 226, "symmetry": "A1", "area_percent_of_strongest": 53, "kinetic_energy_and_motion": "Se 100%; stretches Si–Se symmetrically"}, {"frequency_cm-1": 259, "symmetry": "B2", "area_percent_of_strongest": 3, "kinetic_energy_and_motion": "Mg 83%, Se 17%; stretches Mg–Se"}, {"frequency_cm-1": 267, "symmetry": "B1", "area_percent_of_strongest": 4, "kinetic_energy_and_motion": "Mg 59%, Se 41%; stretches Mg–Se"}, {"frequency_cm-1": 278, "symmetry": "E", "area_percent_of_strongest": 1, "kinetic_energy_and_motion": "Mg 88%; stretches Mg–Se"}, {"frequency_cm-1": 289, "symmetry": "E", "area_percent_of_strongest": "<1", "kinetic_energy_and_motion": "Mg 71%, Se 29%; stretches Mg–Se"}, {"frequency_cm-1": 377, "symmetry": "B2", "area_percent_of_strongest": "<1", "kinetic_energy_and_motion": "Si 82%, Se 15%; stretches Si–Se antisymmetrically"}, {"frequency_cm-1": 436, "symmetry": "E", "area_percent_of_strongest": 2, "kinetic_energy_and_motion": "Si 84%; stretches Si–Se antisymmetrically"}], "optical_modes_by_where_symmetry_allows_them": {"Raman": "2A1 + 2B1", "Raman and infrared": "3B2 + 5E", "neither Raman nor infrared": "A2"}, "mean_electronic_permittivity": 4.62}, "structure": {"cell": {"a": 6.131, "c": 9.887}, "sites": [["Mg", "4d", 0, 0.5, 0.25], ["Si", "2a", 0, 0, 0], ["Se", "8i", 0.2298, 0.2298, 0.1111]], "relaxed_in": "r²SCAN+rVV10", "starting_structure": "a calculated one from the Alexandria database"}, "ground_state": {"method": "r²SCAN+rVV10", "program": "dft", "energy_above_hull_meV_per_atom": 53, "magnetic_order": "none"}, "notes_on_the_results": {"notes": ["In the vibration at 113 cm⁻¹, with the largest move of an atom taken as 0.1 Å, the first-order changes of length include +0.02 Å for Si–Se (2.28 Å long) and +0.04 Å for Mg–Se (2.57 Å long).", "Polar modes are given at their transverse frequencies, with only the Raman area that is scattered within about 15 cm⁻¹ of those. Their longitudinal and oblique waves scatter at other frequencies, up to 461 cm⁻¹, and are left out of the lines, the total and the shares.", "The remaining notes are on the crystal's structure and ground state.", "The crystal lies 53 meV per atom above another structure of this formula, one from the Materials Project in space group Pnma."]}, "run_times": {"this_property": ["r²SCAN+rVV10 finite-difference Γ-point phonons with their ground state (7 atoms, 75 k-points): 21 s on 16 vCPUs (AMD EPYC).", "r²SCAN DFPT permittivity and Born charges with their ground state (7 atoms, 75 k-points, further k-points of its own for the field's response): 20 s on 4 vCPUs (Intel Xeon).", "r²SCAN DFPT Raman tensors and χ⁽²⁾ with their ground state (7 atoms, 3×3×3 k-mesh, further k-points of its own for the field's response): 32 s on 16 vCPUs (Intel Xeon).", "Together these used 15 vCPU-minutes."]}}